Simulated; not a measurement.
{"material": "amorphous SiO₂ on Ga₂AsSb", "family": "amorphous insulators on silicon, germanium and other cubic channels", "design": {"channel": "Ga2AsSb", "host": "Si", "guest": null, "share": 0.1, "nitrogen": 0}, "what": "one periodic stack of amorphous SiO₂ and Ga₂AsSb(001), with two interfaces", "formula": "Ga48As20O118Sb20Si53", "method": "A stack is periodic, with two abrupt interfaces on Ga₂AsSb(001), and has no native oxide, interlayer, hydrogen or fixed charge. Both of the channel's faces end in Ga. The insulator has just enough extra anions to take the electrons of the faces' cut bonds. The channel is an unstrained, ordered cell of eight atoms, and not a random alloy. The insulator was melted and quenched between the faces by the learned potential PET-MAD, with every mass set to 25 u, under restraints that keep the channel whole, its back bonds free of anions, the anions apart and the film unpolarised. Then r²SCAN relaxed it for up to about eight steps at one k-point, with the channel's inner planes held, and lined up the two sides by the potentials at their atoms. The insulator's edges are medians over 6 cells of the glass alone, which PET-MAD quenched and r²SCAN relaxed. They are from PBE0 with 1/ε∞ of exact exchange, in one snapshot of PET-MAD's zero-point and 300 K vibrations. The channel's edges are HSE06's at r²SCAN's lattice, with the valence edge raised as spin–orbit coupling raises r²SCAN's. The code is our DFT code, but for the channel's lattice and spin–orbit shift and the glass's ε∞, which are VASP's.", "check_against_measurements": {"summary": "This method failed its check, against internal photoemission from one group on 12 channels and photoemission from seven groups on silicon. Between channels, a change in the insulator's conduction edge over the channel's valence edge was 0.68 eV off (root mean square), where 0.5 was allowed and predicting no change gives 0.70. A change of insulator was 0.69 eV off for electrons, against 0.64, and 0.87 for holes, against 0.92. Without silica, both were about twice as far off as predicting no change. Against internal photoemission, the conduction edges of insulators other than silica lay 0.5 eV too low on silicon, on average, and 0.5 eV too high on germanium. Barriers for holes were 0.7 eV too high on average, and Al₂O₃'s and HfO₂'s on silicon 0.9 to 2.3 eV too high. Nine of the alloy channels weren't compared, SiGe among them. The channel's gap, which the barrier for electrons subtracts, is unchecked, as are the density, the permittivity and the bonds.", "properties": {}}, "caveats": ["The potential feels no long-range field, and it sets where the ions near the interface end up, and so the interface's dipole. Melting eight pairs again in r²SCAN moved their mean barriers by up to 0.7 eV, and the standard errors leave that out.", "A stack has a gap if r²SCAN gives it over 0.3 eV at its one k-point. The others are averaged in, and the mean is unsound if they are the majority.", "By our own rule, a cell is partly crystallised if its cations' strongest Bragg peak is over half a perfect crystal's. Glassy ones have 0.15 to 0.4 of it, and some lie between.", "The hybrid's gaps of these glasses can miss those of real films by about 2 eV either way. Silica's is 9.9 eV against a measured 8.9 (Afanas'ev and Stesmans, 2000)."], "this_stack": {"electron_barrier_ev": 5.017, "hole_barrier_ev": 4.408, "r2scan_gap_at_one_k_point_ev": 0.233}, "mean_of_all_stacks": {"electron_barrier_ev": 3.805, "hole_barrier_ev": 5.62, "percent_with_a_gap": 80.0}, "partly_crystallised": false, "strongest_bragg_peak_of_the_cations": 0.192, "mean_atom_of_the_channel_faces": {"bonds_to_insulator_anions": 1.938, "bonds_to_insulator_cations": 0.188, "bonds_along_the_face": 0.0, "share_with_under_four_bonds": 0.188}, "largest_force_left_ev_angstrom": 0.118, "quench_ps": 13.8, "structure_from_learned_potential": {"lattice_angstrom": [[11.814, 0.0, 0.0], [0.0, 11.814, 0.0], [0.0, 0.0, 33.365]], "sites_fractional": [["Ga", 0.9748, 0.9687, 0.4302], ["Ga", 0.2406, 0.2218, 0.452], ["Ga", 0.9921, 0.4799, 0.4428], ["Ga", 0.2541, 0.7625, 0.4514], ["Ga", 0.4705, 0.9692, 0.439], ["Ga", 0.7702, 0.3247, 0.4504], ["Ga", 0.5081, 0.5066, 0.4358], ["Ga", 0.7875, 0.7658, 0.4399], ["As", 0.1283, 0.3618, 0.4037], ["Sb", 0.372, 0.1273, 0.398], ["As", 0.1286, 0.8657, 0.398], ["Sb", 0.366, 0.6332, 0.3992], ["As", 0.6296, 0.3805, 0.398], ["Sb", 0.859, 0.1415, 0.4052], ["As", 0.6213, 0.8618, 0.4012], ["Sb", 0.8832, 0.6179, 0.3944], ["Ga", 0.0066, 0.2473, 0.3575], ["Ga", 0.2389, 0.0004, 0.3543], ["Ga", 0.0118, 0.7476, 0.3527], ["Ga", 0.235, 0.4924, 0.3567], ["Ga", 0.5102, 0.2473, 0.354], ["Ga", 0.7366, 0.0014, 0.3581], ["Ga", 0.5108, 0.7486, 0.3539], ["Ga", 0.7428, 0.5051, 0.352], ["As", 0.125, 0.125, 0.3098], ["Sb", 0.375, 0.375, 0.3098], ["As", 0.125, 0.625, 0.3098], ["Sb", 0.375, 0.875, 0.3098], ["As", 0.625, 0.125, 0.3098], ["Sb", 0.875, 0.375, 0.3098], ["As", 0.625, 0.625, 0.3098], ["Sb", 0.875, 0.875, 0.3098], ["Ga", 0.0087, 0.0, 0.2655], ["Ga", 0.2413, 0.25, 0.2655], ["Ga", 0.0087, 0.5, 0.2655], ["Ga", 0.2413, 0.75, 0.2655], ["Ga", 0.5087, 0.0, 0.2655], ["Ga", 0.7413, 0.25, 0.2655], ["Ga", 0.5087, 0.5, 0.2655], ["Ga", 0.7413, 0.75, 0.2655], ["As", 0.125, 0.375, 0.2213], ["Sb", 0.375, 0.125, 0.2213], ["As", 0.125, 0.875, 0.2213], ["Sb", 0.375, 0.625, 0.2213], ["As", 0.625, 0.375, 0.2213], ["Sb", 0.875, 0.125, 0.2213], ["As", 0.625, 0.875, 0.2213], ["Sb", 0.875, 0.625, 0.2213], ["Ga", 0.0087, 0.25, 0.177], ["Ga", 0.2413, 0.0, 0.177], ["Ga", 0.0087, 0.75, 0.177], ["Ga", 0.2413, 0.5, 0.177], ["Ga", 0.5087, 0.25, 0.177], ["Ga", 0.7413, 0.0, 0.177], ["Ga", 0.5087, 0.75, 0.177], ["Ga", 0.7413, 0.5, 0.177], ["As", 0.125, 0.125, 0.1328], ["Sb", 0.375, 0.375, 0.1328], ["As", 0.125, 0.625, 0.1328], ["Sb", 0.375, 0.875, 0.1328], ["As", 0.625, 0.125, 0.1328], ["Sb", 0.875, 0.375, 0.1328], ["As", 0.625, 0.625, 0.1328], ["Sb", 0.875, 0.875, 0.1328], ["Ga", 0.0164, 0.9993, 0.0912], ["Ga", 0.2388, 0.2501, 0.0857], ["Ga", 0.0141, 0.501, 0.0878], ["Ga", 0.2338, 0.7506, 0.0898], ["Ga", 0.5038, 0.0065, 0.0906], ["Ga", 0.7363, 0.2552, 0.0926], ["Ga", 0.499, 0.5069, 0.0882], ["Ga", 0.7421, 0.7496, 0.0875], ["As", 0.1377, 0.389, 0.041], ["Sb", 0.3815, 0.1223, 0.0401], ["As", 0.1342, 0.8875, 0.0449], ["Sb", 0.3412, 0.6141, 0.0435], ["As", 0.6336, 0.3877, 0.05], ["Sb", 0.8797, 0.1315, 0.0525], ["As", 0.6239, 0.8907, 0.049], ["Sb", 0.889, 0.6345, 0.0431], ["Ga", 0.975, 0.2945, 0.0151], ["Ga", 0.2794, 0.9614, 0.9955], ["Ga", 0.9846, 0.811, 0.0042], ["Ga", 0.2311, 0.5481, 0.9745], ["Ga", 0.551, 0.2432, 0.0087], ["Ga", 0.7396, 0.0351, 0.0056], ["Ga", 0.4837, 0.7633, 0.018], ["Ga", 0.7708, 0.4808, 0.0041], ["O", 0.6103, 0.1482, 0.8962], ["O", 0.7081, 0.1328, 0.7936], ["O", 0.6462, 0.942, 0.8732], ["Si", 0.3626, 0.3895, 0.6167], ["Si", 0.7137, 0.1515, 0.6686], ["O", 0.8809, 0.5866, 0.6909], ["O", 0.9208, 0.0105, 0.8852], ["Si", 0.2991, 0.8476, 0.6315], ["O", 0.9066, 0.2259, 0.8663], ["O", 0.9886, 0.2279, 0.7209], ["Si", 0.2487, 0.2095, 0.6602], ["Si", 0.1943, 0.4606, 0.8579], ["Si", 0.5659, 0.9238, 0.753], ["O", 0.4373, 0.4214, 0.8007], ["Si", 0.0815, 0.1761, 0.5883], ["Si", 0.4723, 0.1745, 0.6316], ["O", 0.4876, 0.9978, 0.9294], ["O", 0.7681, 0.8224, 0.6561], ["Si", 0.1909, 0.2214, 0.9002], ["O", 0.1775, 0.0826, 0.4686], ["O", 0.867, 0.9233, 0.989], ["Si", 0.047, 0.9209, 0.552], ["O", 0.4363, 0.2945, 0.8904], ["O", 0.1695, 0.6408, 0.749], ["Si", 0.9282, 0.5173, 0.6513], ["O", 0.4921, 0.5976, 0.8974], ["O", 0.5556, 0.6421, 0.9952], ["O", 0.3766, 0.5195, 0.6312], ["O", 0.5966, 0.1305, 0.6433], ["O", 0.6875, 0.1895, 0.9799], ["O", 0.5511, 0.0537, 0.4738], ["O", 0.9397, 0.6261, 0.9166], ["O", 0.7661, 0.2844, 0.5722], ["O", 0.1879, 0.9243, 0.6387], ["Si", 0.1401, 0.9784, 0.7907], ["Si", 0.6563, 0.2945, 0.545], ["Si", 0.0873, 0.135, 0.7212], ["Si", 0.9662, 0.759, 0.9153], ["Si", 0.6832, 0.8598, 0.8362], ["O", 0.0355, 0.965, 0.8219], ["O", 0.2714, 0.9536, 0.94], ["O", 0.5951, 0.307, 0.8393], ["Si", 0.3648, 0.5632, 0.9101], ["O", 0.3558, 0.892, 0.5903], ["Si", 0.0799, 0.9133, 0.6679], ["O", 0.4251, 0.1105, 0.5923], ["O", 0.8731, 0.1591, 0.9413], ["O", 0.9429, 0.4113, 0.9045], ["Si", 0.5986, 0.0509, 0.5182], ["O", 0.8399, 0.8168, 0.9173], ["O", 0.6602, 0.9148, 0.7177], ["O", 0.7293, 0.0137, 0.5208], ["O", 0.7735, 0.672, 0.4826], ["O", 0.3772, 0.6594, 0.6962], ["Si", 0.2398, 0.3382, 0.5346], ["Si", 0.3044, 0.6069, 0.6588], ["Si", 0.9472, 0.1364, 0.8998], ["O", 0.3022, 0.2734, 0.4981], ["O", 0.9232, 0.9192, 0.5321], ["O", 0.3055, 0.2396, 0.7925], ["O", 0.5941, 0.1788, 0.5365], ["O", 0.2079, 0.4261, 0.8123], ["Si", 0.5259, 0.2166, 0.8651], ["Si", 0.0108, 0.6728, 0.5797], ["O", 0.1984, 0.1991, 0.7048], ["O", 0.1088, 0.8015, 0.6943], ["O", 0.3874, 0.8667, 0.6682], ["O", 0.1915, 0.4512, 0.5133], ["O", 0.5265, 0.053, 0.7537], ["O", 0.796, 0.9606, 0.594], ["O", 0.199, 0.5429, 0.6808], ["O", 0.4831, 0.2987, 0.9663], ["O", 0.698, 0.9752, 0.9482], ["Si", 0.6573, 0.6615, 0.9646], ["Si", 0.0995, 0.7566, 0.7401], ["O", 0.966, 0.7326, 0.7469], ["O", 0.6892, 0.3639, 0.5014], ["Si", 0.3173, 0.1336, 0.8235], ["O", 0.9769, 0.4058, 0.6753], ["O", 0.5329, 0.5292, 0.4879], ["O", 0.5446, 0.2674, 0.7623], ["O", 0.3091, 0.5266, 0.8688], ["O", 0.4063, 0.8526, 0.9809], ["O", 0.5731, 0.7418, 0.6797], ["O", 0.43, 0.8092, 0.8975], ["Si", 0.4497, 0.7756, 0.6972], ["O", 0.7513, 0.3254, 0.9102], ["O", 0.6839, 0.175, 0.714], ["Si", 0.8626, 0.6497, 0.7343], ["Si", 0.8471, 0.3078, 0.6111], ["O", 0.0434, 0.5827, 0.4786], ["Si", 0.6099, 0.0179, 0.9099], ["O", 0.7201, 0.5434, 0.9577], ["Si", 0.8312, 0.9346, 0.6396], ["O", 0.3499, 0.4495, 0.9404], ["O", 0.172, 0.3499, 0.8856], ["O", 0.1409, 0.9084, 0.5161], ["O", 0.1605, 0.1586, 0.6276], ["Si", 0.8009, 0.4486, 0.7863], ["O", 0.664, 0.4474, 0.7846], ["O", 0.3722, 0.1491, 0.6638], ["O", 0.1429, 0.2561, 0.555], ["O", 0.7406, 0.7587, 0.9848], ["O", 0.7822, 0.258, 0.6498], ["O", 0.8556, 0.4455, 0.6175], ["O", 0.0511, 0.8067, 0.58], ["O", 0.2382, 0.6741, 0.495], ["O", 0.6918, 0.5766, 0.5436], ["Si", 0.625, 0.1541, 0.7577], ["Si", 0.7818, 0.258, 0.9511], ["O", 0.7482, 0.7203, 0.7281], ["O", 0.862, 0.3735, 0.7516], ["O", 0.9943, 0.6138, 0.6243], ["O", 0.8936, 0.6602, 0.5549], ["O", 0.6224, 0.7436, 0.9276], ["O", 0.9634, 0.905, 0.6436], ["O", 0.8434, 0.5746, 0.7747], ["O", 0.0963, 0.5028, 0.9534], ["O", 0.0616, 0.0458, 0.5725], ["Si", 0.387, 0.3144, 0.9345], ["O", 0.6181, 0.7416, 0.8509], ["Si", 0.3137, 0.3771, 0.7859], ["O", 0.6226, 0.8863, 0.795], ["O", 0.7305, 0.8013, 0.545], ["O", 0.8213, 0.8663, 0.8341], ["Si", 0.146, 0.5805, 0.51], ["O", 0.4652, 0.8338, 0.7412], ["O", 0.1046, 0.0898, 0.766], ["O", 0.3254, 0.9023, 0.4686], ["O", 0.0755, 0.1606, 0.9148], ["O", 0.0624, 0.0231, 0.6955], ["O", 0.2747, 0.2347, 0.9394], ["O", 0.2427, 0.1517, 0.8639], ["O", 0.3238, 0.3778, 0.5705], ["Si", 0.972, 0.3634, 0.722], ["Si", 0.7814, 0.863, 0.9564], ["Si", 0.69, 0.7986, 0.6945], ["O", 0.2888, 0.4367, 0.743], ["Si", 0.8522, 0.3496, 0.8753], ["O", 0.0928, 0.5435, 0.8711], ["O", 0.2661, 0.3391, 0.6465], ["O", 0.0714, 0.4425, 0.7409], ["Si", 0.6181, 0.483, 0.5209], ["Si", 0.7771, 0.679, 0.5304], ["O", 0.8307, 0.4148, 0.8336], ["O", 0.1485, 0.8579, 0.768], ["Si", 0.1827, 0.5152, 0.7283], ["O", 0.2688, 0.7132, 0.6303], ["Si", 0.5392, 0.7246, 0.8897], ["O", 0.8986, 0.3817, 0.4677], ["O", 0.0106, 0.8075, 0.8731], ["Si", 0.3949, 0.8965, 0.9332], ["O", 0.8752, 0.8823, 0.4546], ["O", 0.7973, 0.0438, 0.6652], ["O", 0.2971, 0.6493, 0.9388], ["O", 0.5714, 0.3993, 0.5563], ["Si", 0.9431, 0.9119, 0.8514], ["O", 0.04, 0.7911, 0.9542], ["O", 0.8492, 0.3477, 0.9833], ["O", 0.1092, 0.607, 0.5561], ["O", 0.3155, 0.0375, 0.5314], ["Si", 0.2385, 0.9873, 0.4958], ["Si", 0.5616, 0.3622, 0.7958], ["O", 0.4485, 0.1275, 0.8396], ["Si", 0.7948, 0.9217, 0.5477], ["O", 0.9643, 0.2394, 0.6018], ["Si", 0.4036, 0.9995, 0.5659], ["Si", 0.0229, 0.519, 0.9123], ["O", 0.5239, 0.9666, 0.546], ["O", 0.4746, 0.3109, 0.6241], ["O", 0.2658, 0.0134, 0.8077]]}, "structure_after_r2scan": {"lattice_angstrom": [[11.814, 0.0, 0.0], [0.0, 11.814, 0.0], [0.0, 0.0, 33.365]], "sites_fractional": [["Ga", 0.971, 0.9613, 0.4305], ["Ga", 0.2444, 0.2151, 0.4497], ["Ga", 0.9962, 0.4748, 0.4408], ["Ga", 0.2578, 0.7586, 0.4508], ["Ga", 0.4749, 0.9627, 0.4375], ["Ga", 0.7728, 0.3188, 0.4487], ["Ga", 0.5064, 0.4993, 0.4345], ["Ga", 0.7815, 0.7552, 0.4369], ["As", 0.1314, 0.356, 0.4028], ["Sb", 0.3773, 0.1219, 0.397], ["As", 0.1279, 0.8632, 0.3988], ["Sb", 0.3659, 0.6287, 0.3987], ["As", 0.6311, 0.3774, 0.397], ["Sb", 0.8615, 0.1371, 0.4055], ["As", 0.6189, 0.8541, 0.3996], ["Sb", 0.8867, 0.6128, 0.393], ["Ga", 0.0059, 0.2452, 0.3571], ["Ga", 0.2379, 0.9994, 0.3546], ["Ga", 0.0117, 0.7472, 0.3523], ["Ga", 0.2336, 0.4898, 0.3564], ["Ga", 0.5102, 0.2465, 0.3534], ["Ga", 0.7356, 0.9994, 0.3587], ["Ga", 0.5072, 0.7441, 0.3528], ["Ga", 0.7419, 0.504, 0.3516], ["As", 0.125, 0.125, 0.3098], ["Sb", 0.375, 0.375, 0.3098], ["As", 0.125, 0.625, 0.3098], ["Sb", 0.375, 0.875, 0.3098], ["As", 0.625, 0.125, 0.3098], ["Sb", 0.875, 0.375, 0.3098], ["As", 0.625, 0.625, 0.3098], ["Sb", 0.875, 0.875, 0.3098], ["Ga", 0.0087, 0.0, 0.2655], ["Ga", 0.2413, 0.25, 0.2655], ["Ga", 0.0087, 0.5, 0.2655], ["Ga", 0.2413, 0.75, 0.2655], ["Ga", 0.5087, 0.0, 0.2655], ["Ga", 0.7413, 0.25, 0.2655], ["Ga", 0.5087, 0.5, 0.2655], ["Ga", 0.7413, 0.75, 0.2655], ["As", 0.125, 0.375, 0.2213], ["Sb", 0.375, 0.125, 0.2213], ["As", 0.125, 0.875, 0.2213], ["Sb", 0.375, 0.625, 0.2213], ["As", 0.625, 0.375, 0.2213], ["Sb", 0.875, 0.125, 0.2213], ["As", 0.625, 0.875, 0.2213], ["Sb", 0.875, 0.625, 0.2213], ["Ga", 0.0087, 0.25, 0.177], ["Ga", 0.2413, 0.0, 0.177], ["Ga", 0.0087, 0.75, 0.177], ["Ga", 0.2413, 0.5, 0.177], ["Ga", 0.5087, 0.25, 0.177], ["Ga", 0.7413, 0.0, 0.177], ["Ga", 0.5087, 0.75, 0.177], ["Ga", 0.7413, 0.5, 0.177], ["As", 0.125, 0.125, 0.1328], ["Sb", 0.375, 0.375, 0.1328], ["As", 0.125, 0.625, 0.1328], ["Sb", 0.375, 0.875, 0.1328], ["As", 0.625, 0.125, 0.1328], ["Sb", 0.875, 0.375, 0.1328], ["As", 0.625, 0.625, 0.1328], ["Sb", 0.875, 0.875, 0.1328], ["Ga", 0.0159, 1.0, 0.0899], ["Ga", 0.2388, 0.2492, 0.0846], ["Ga", 0.0123, 0.502, 0.0876], ["Ga", 0.2345, 0.7484, 0.0878], ["Ga", 0.5035, 0.0058, 0.0893], ["Ga", 0.7377, 0.2542, 0.0921], ["Ga", 0.5006, 0.5043, 0.0868], ["Ga", 0.7429, 0.7489, 0.087], ["As", 0.1359, 0.3905, 0.0404], ["Sb", 0.3832, 0.1212, 0.0373], ["As", 0.1367, 0.8893, 0.0427], ["Sb", 0.339, 0.6103, 0.0393], ["As", 0.6354, 0.3847, 0.0484], ["Sb", 0.8782, 0.1318, 0.0498], ["As", 0.6232, 0.8875, 0.0472], ["Sb", 0.8884, 0.6343, 0.0411], ["Ga", 0.9745, 0.2952, 0.013], ["Ga", 0.2841, 0.9598, 0.9914], ["Ga", 0.987, 0.809, 0.0021], ["Ga", 0.2388, 0.557, 0.9667], ["Ga", 0.5519, 0.2434, 0.0049], ["Ga", 0.7406, 0.0291, 0.0034], ["Ga", 0.4847, 0.7605, 0.0145], ["Ga", 0.7713, 0.4794, 0.0019], ["O", 0.6205, 0.1456, 0.8923], ["O", 0.7046, 0.1202, 0.7959], ["O", 0.649, 0.9409, 0.8684], ["Si", 0.3697, 0.3784, 0.6134], ["Si", 0.7242, 0.1386, 0.669], ["O", 0.8822, 0.5756, 0.6867], ["O", 0.9269, 0.0113, 0.882], ["Si", 0.3051, 0.834, 0.6267], ["O", 0.9087, 0.2256, 0.8628], ["O", 0.9921, 0.2178, 0.7193], ["Si", 0.2526, 0.2015, 0.657], ["Si", 0.1934, 0.458, 0.8509], ["Si", 0.5704, 0.9169, 0.7476], ["O", 0.4408, 0.412, 0.7949], ["Si", 0.0863, 0.1673, 0.5852], ["Si", 0.4795, 0.1623, 0.6314], ["O", 0.4923, 0.9998, 0.9252], ["O", 0.7617, 0.8145, 0.648], ["Si", 0.1941, 0.2228, 0.8965], ["O", 0.1852, 0.0758, 0.4671], ["O", 0.8681, 0.9199, 0.9867], ["Si", 0.0527, 0.9132, 0.5481], ["O", 0.4493, 0.2902, 0.8896], ["O", 0.1813, 0.6283, 0.7457], ["Si", 0.9312, 0.5056, 0.6479], ["O", 0.4919, 0.5983, 0.8875], ["O", 0.5503, 0.6412, 0.9886], ["O", 0.3847, 0.5082, 0.6282], ["O", 0.602, 0.1228, 0.6464], ["O", 0.6849, 0.1915, 0.9752], ["O", 0.5655, 0.0447, 0.4699], ["O", 0.9445, 0.6263, 0.9114], ["O", 0.7663, 0.2696, 0.5714], ["O", 0.1916, 0.9089, 0.633], ["Si", 0.148, 0.968, 0.7887], ["Si", 0.6592, 0.2878, 0.5434], ["Si", 0.0923, 0.126, 0.7172], ["Si", 0.9708, 0.759, 0.9124], ["Si", 0.6894, 0.8613, 0.8311], ["O", 0.0394, 0.9634, 0.8181], ["O", 0.2767, 0.9531, 0.9357], ["O", 0.5982, 0.3053, 0.8354], ["Si", 0.3651, 0.5668, 0.901], ["O", 0.3628, 0.8776, 0.5854], ["Si", 0.0899, 0.9017, 0.6654], ["O", 0.4422, 0.0918, 0.5922], ["O", 0.8743, 0.159, 0.9379], ["O", 0.9455, 0.4107, 0.9011], ["Si", 0.6072, 0.0453, 0.5152], ["O", 0.8449, 0.817, 0.9145], ["O", 0.658, 0.9081, 0.71], ["O", 0.7395, 0.0154, 0.5199], ["O", 0.7764, 0.659, 0.4794], ["O", 0.3803, 0.6492, 0.6924], ["Si", 0.2439, 0.3309, 0.532], ["Si", 0.3096, 0.5954, 0.655], ["Si", 0.9497, 0.1376, 0.8968], ["O", 0.3078, 0.2693, 0.4951], ["O", 0.9347, 0.9145, 0.5234], ["O", 0.3101, 0.2293, 0.7884], ["O", 0.595, 0.1745, 0.5321], ["O", 0.2108, 0.4173, 0.806], ["Si", 0.5339, 0.2131, 0.862], ["Si", 0.0117, 0.6642, 0.5765], ["O", 0.1994, 0.1969, 0.701], ["O", 0.1311, 0.7986, 0.694], ["O", 0.3944, 0.8536, 0.6629], ["O", 0.1916, 0.4428, 0.5109], ["O", 0.5324, 0.0462, 0.7494], ["O", 0.8253, 0.9482, 0.5892], ["O", 0.2023, 0.5328, 0.6764], ["O", 0.4719, 0.3164, 0.9684], ["O", 0.7008, 0.971, 0.9446], ["Si", 0.6575, 0.6576, 0.9602], ["Si", 0.1127, 0.7457, 0.7384], ["O", 0.9787, 0.7192, 0.741], ["O", 0.6957, 0.3607, 0.5006], ["Si", 0.3224, 0.1276, 0.8213], ["O", 0.9802, 0.3943, 0.672], ["O", 0.5341, 0.5201, 0.4864], ["O", 0.5568, 0.2596, 0.7579], ["O", 0.3049, 0.531, 0.8604], ["O", 0.4118, 0.8532, 0.977], ["O", 0.5776, 0.7255, 0.6769], ["O", 0.4394, 0.8119, 0.8932], ["Si", 0.4545, 0.7642, 0.6934], ["O", 0.7539, 0.3259, 0.9068], ["O", 0.7067, 0.1561, 0.7155], ["Si", 0.8697, 0.6433, 0.7295], ["Si", 0.8505, 0.2949, 0.6094], ["O", 0.0518, 0.5801, 0.4746], ["Si", 0.6159, 0.0154, 0.9058], ["O", 0.7209, 0.5391, 0.9552], ["Si", 0.8412, 0.9206, 0.636], ["O", 0.3515, 0.4546, 0.9315], ["O", 0.176, 0.3492, 0.8797], ["O", 0.1527, 0.8995, 0.5144], ["O", 0.1677, 0.1487, 0.6236], ["Si", 0.8041, 0.4449, 0.7826], ["O", 0.6673, 0.4428, 0.78], ["O", 0.3744, 0.1393, 0.6616], ["O", 0.1474, 0.2471, 0.5517], ["O", 0.7386, 0.7557, 0.9808], ["O", 0.7895, 0.2462, 0.649], ["O", 0.8589, 0.4331, 0.6143], ["O", 0.0472, 0.7996, 0.5762], ["O", 0.2468, 0.6648, 0.4931], ["O", 0.6894, 0.5756, 0.5418], ["Si", 0.6342, 0.1428, 0.7576], ["Si", 0.7828, 0.2577, 0.9479], ["O", 0.7621, 0.7229, 0.7223], ["O", 0.8664, 0.3679, 0.7486], ["O", 0.9963, 0.6025, 0.6206], ["O", 0.8957, 0.6492, 0.5512], ["O", 0.6301, 0.7333, 0.9211], ["O", 0.9679, 0.8783, 0.6458], ["O", 0.8449, 0.5707, 0.7699], ["O", 0.1066, 0.5056, 0.9457], ["O", 0.0652, 0.0376, 0.569], ["Si", 0.3902, 0.3194, 0.9314], ["O", 0.6235, 0.743, 0.8449], ["Si", 0.3177, 0.3661, 0.7807], ["O", 0.6346, 0.8797, 0.7882], ["O", 0.7404, 0.7996, 0.5388], ["O", 0.8278, 0.8667, 0.8305], ["Si", 0.1514, 0.5738, 0.5075], ["O", 0.4691, 0.8262, 0.7367], ["O", 0.1163, 0.0728, 0.7602], ["O", 0.3335, 0.8977, 0.4667], ["O", 0.0781, 0.164, 0.9113], ["O", 0.0709, 0.0198, 0.6882], ["O", 0.2776, 0.2397, 0.9353], ["O", 0.2469, 0.1496, 0.8611], ["O", 0.33, 0.3702, 0.5672], ["Si", 0.9759, 0.3536, 0.7192], ["Si", 0.7842, 0.8598, 0.9536], ["Si", 0.6929, 0.7907, 0.6886], ["O", 0.2938, 0.4217, 0.737], ["Si", 0.8544, 0.3491, 0.872], ["O", 0.088, 0.5376, 0.8628], ["O", 0.2711, 0.3298, 0.6424], ["O", 0.0757, 0.4343, 0.7367], ["Si", 0.6205, 0.4774, 0.5198], ["Si", 0.7794, 0.672, 0.5272], ["O", 0.8338, 0.4139, 0.83], ["O", 0.1566, 0.8426, 0.7691], ["Si", 0.1888, 0.5039, 0.7241], ["O", 0.2749, 0.6995, 0.6253], ["Si", 0.5448, 0.724, 0.8835], ["O", 0.9033, 0.374, 0.4642], ["O", 0.0166, 0.8093, 0.8707], ["Si", 0.401, 0.897, 0.9292], ["O", 0.8542, 0.8839, 0.4481], ["O", 0.8068, 0.0319, 0.6602], ["O", 0.3004, 0.6556, 0.9297], ["O", 0.5757, 0.393, 0.5553], ["Si", 0.9483, 0.9124, 0.8486], ["O", 0.043, 0.7883, 0.9521], ["O", 0.8497, 0.3463, 0.9806], ["O", 0.1119, 0.6016, 0.553], ["O", 0.3258, 0.0333, 0.5297], ["Si", 0.2477, 0.9824, 0.4945], ["Si", 0.5667, 0.3555, 0.7913], ["O", 0.4534, 0.125, 0.8372], ["Si", 0.8088, 0.9174, 0.5426], ["O", 0.9682, 0.2291, 0.5985], ["Si", 0.4141, 0.9878, 0.5635], ["Si", 0.0264, 0.5188, 0.9062], ["O", 0.5324, 0.9571, 0.5414], ["O", 0.4798, 0.2973, 0.6207], ["O", 0.2722, 0.0061, 0.8062]]}, "definitions": "The barrier for holes is the channel's valence edge less the insulator's, and that for electrons is the insulator's conduction edge less the channel's. By our own rule, the glass's valence edge passes over one filled level for every 20 anions, which in oxides usually puts it 0.2 to 0.7 eV under the highest, and with nitrogen can put it further. Its conduction edge passes over up to as many empty levels that are spread over fewer than ten atoms.", "run_times": ["r²SCAN and HSE06 on the channel's crystal in our DFT code (8 atoms): 91 s on 16 vCPUs (AMD EPYC).", "melt, quench and vibrations of the glass with PET-MAD, 6 runs (117 atoms): 2,438 to 2,602 s each on 4 vCPUs (AMD EPYC).", "r²SCAN relaxation of the glass in our DFT code, 6 runs (117 atoms): 114 to 294 s each on 16 vCPUs (AMD EPYC, Intel Xeon).", "levels of the glass in our DFT code, once with HSE06 and twice with dielectric-dependent PBE0, 6 runs (117 atoms): 205 to 374 s each on 16 vCPUs (AMD EPYC, Intel Xeon).", "melt and quench of the insulator on the channel with PET-MAD, 10 runs (259 atoms): 709 to 1,507 s each on 16 vCPUs (AMD EPYC, Intel Xeon).", "r²SCAN relaxation of the stack in our DFT code, 10 runs (259 atoms): 212 to 640 s each on 16 vCPUs (AMD EPYC, Intel Xeon)."]}